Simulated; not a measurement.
{"formula": "Y3Pt2Ga9", "space_group": "Immm", "property": "shifts of the vibrations at Γ with pressure", "method": {"name": "harmonic modes at Γ, from force constants by perturbation theory in r²SCAN, in cells with 2% less and more volume, with the shape and atoms relaxed", "program": "The DFT code, with our own scripts for the modes and their slopes", "known_error": "In our only test on a metal, Sb, the slope was nearly twice the measured one, while in 14 insulators without moments, half of 62 measured slopes, all under 10 cm⁻¹ per GPa, were met within 0.4."}, "notes": ["A Grüneisen parameter is −d ln ν/d ln V, and a slope is that times the frequency over the bulk modulus, both at zero pressure and 0 K.", "Under 50 cm⁻¹ neither a Grüneisen parameter nor a slope counts as a value, since a small error in the forces can change them much.", "In our tests, two codes' Grüneisen parameters differed by up to 0.15 for lines above 170 cm⁻¹, and mostly by up to 0.4 for those from 90 to 150, and none under 90 was compared. For a line near 90 cm⁻¹ that pressure softens fast, they were −5.9 and −4.4.", "In our tests on 20 non-magnetic metals in r²SCAN, 1.5 times the k-points along each axis changed the highest line's Grüneisen parameter by 3% or less in 18, and by 10 and 14% in the other two.", "The k-points can move a metal's low modes far: in our tests a denser mesh raised one by half in one metal, and made a large imaginary one real in another.", "Wavevectors q are in the reciprocal axes of the conventional cell.", "The values leave out spin–orbit coupling."], "caution": "Some of these results are doubtful; see the notes after them.", "structure": {"cell": {"a": 4.184, "b": 9.99, "c": 12.248}, "sites": [["Y", "2a", 0, 0, 0], ["Y", "4i", 0, 0, 0.3233], ["Pt", "4h", 0, 0.2287, 0.5], ["Ga", "2d", 0.5, 0, 0.5], ["Ga", "8l", 0, 0.2794, 0.1292], ["Ga", "8l", 0, 0.3748, 0.3312]], "relaxed_in": "r²SCAN", "starting_structure": "a calculated one from the Materials Project"}, "values": {"highest_mode_slope_cm-1_per_GPa": 4.3, "highest_mode_gruneisen_parameter": 1.71, "least_gruneisen_parameter_of_modes_from_50_cm-1": 0.6, "modes": [{"frequency_cm-1": 24, "symmetry": "B2u", "allowed_in": "infrared", "gruneisen_parameter": null, "slope_cm-1_per_GPa": null, "kinetic_energy_and_motion": "Ga 72%, Pt 27%"}, {"frequency_cm-1": 61, "symmetry": "Ag", "allowed_in": "Raman", "gruneisen_parameter": 0.6, "slope_cm-1_per_GPa": 0.4, "kinetic_energy_and_motion": "Pt 76%, Ga 18%"}, {"frequency_cm-1": 68, "symmetry": "B1g", "allowed_in": "Raman", "gruneisen_parameter": 1.5, "slope_cm-1_per_GPa": 1.1, "kinetic_energy_and_motion": "Pt 73%, Ga 27%"}, {"frequency_cm-1": 72, "symmetry": "B3g", "allowed_in": "Raman", "gruneisen_parameter": 0.8, "slope_cm-1_per_GPa": 0.6, "kinetic_energy_and_motion": "Ga 49%, Pt 44%"}, {"frequency_cm-1": 78, "symmetry": "B3u", "allowed_in": "infrared", "gruneisen_parameter": 2.3, "slope_cm-1_per_GPa": 1.9, "kinetic_energy_and_motion": "Pt 45%, Ga 41%"}, {"frequency_cm-1": 82, "symmetry": "B2u", "allowed_in": "infrared", "gruneisen_parameter": 1.2, "slope_cm-1_per_GPa": 1.0, "kinetic_energy_and_motion": "Ga 56%, Pt 24%, Y 19%"}, {"frequency_cm-1": 91, "symmetry": "B3u", "allowed_in": "infrared", "gruneisen_parameter": 2.1, "slope_cm-1_per_GPa": 2.0, "kinetic_energy_and_motion": "Ga 66%, Y 25%"}, {"frequency_cm-1": 95, "symmetry": "B3g", "allowed_in": "Raman", "gruneisen_parameter": 1.8, "slope_cm-1_per_GPa": 1.8, "kinetic_energy_and_motion": "Ga 63%, Y 29%"}, {"frequency_cm-1": 98, "symmetry": "Au", "allowed_in": "neither Raman nor infrared", "gruneisen_parameter": 2.1, "slope_cm-1_per_GPa": 2.1, "kinetic_energy_and_motion": "Ga 100%"}, {"frequency_cm-1": 105, "symmetry": "B1u", "allowed_in": "infrared", "gruneisen_parameter": 2.0, "slope_cm-1_per_GPa": 2.2, "kinetic_energy_and_motion": "Ga 70%, Y 29%"}, {"frequency_cm-1": 106, "symmetry": "B2g", "allowed_in": "Raman", "gruneisen_parameter": 1.9, "slope_cm-1_per_GPa": 2.0, "kinetic_energy_and_motion": "Ga 93%"}, {"frequency_cm-1": 108, "symmetry": "B1g", "allowed_in": "Raman", "gruneisen_parameter": 1.9, "slope_cm-1_per_GPa": 2.1, "kinetic_energy_and_motion": "Ga 85%, Pt 15%"}, {"frequency_cm-1": 117, "symmetry": "B3g", "allowed_in": "Raman", "gruneisen_parameter": 1.6, "slope_cm-1_per_GPa": 1.9, "kinetic_energy_and_motion": "Ga 66%, Pt 19%, Y 15%"}, {"frequency_cm-1": 119, "symmetry": "B2u", "allowed_in": "infrared", "gruneisen_parameter": 2.1, "slope_cm-1_per_GPa": 2.6, "kinetic_energy_and_motion": "Y 60%, Ga 29%"}, {"frequency_cm-1": 120, "symmetry": "B1u", "allowed_in": "infrared", "gruneisen_parameter": 2.1, "slope_cm-1_per_GPa": 2.6, "kinetic_energy_and_motion": "Y 41%, Pt 32%, Ga 26%"}, {"frequency_cm-1": 126, "symmetry": "B1u", "allowed_in": "infrared", "gruneisen_parameter": 2.2, "slope_cm-1_per_GPa": 2.8, "kinetic_energy_and_motion": "Y 44%, Ga 39%, Pt 17%"}, {"frequency_cm-1": 128, "symmetry": "Ag", "allowed_in": "Raman", "gruneisen_parameter": 1.5, "slope_cm-1_per_GPa": 2.0, "kinetic_energy_and_motion": "Ga 59%, Y 29%"}, {"frequency_cm-1": 132, "symmetry": "B2u", "allowed_in": "infrared", "gruneisen_parameter": 2.3, "slope_cm-1_per_GPa": 3.1, "kinetic_energy_and_motion": "Y 67%, Ga 31%"}, {"frequency_cm-1": 135, "symmetry": "B3u", "allowed_in": "infrared", "gruneisen_parameter": 1.7, "slope_cm-1_per_GPa": 2.4, "kinetic_energy_and_motion": "Y 68%, Ga 28%"}, {"frequency_cm-1": 137, "symmetry": "Ag", "allowed_in": "Raman", "gruneisen_parameter": 1.2, "slope_cm-1_per_GPa": 1.7, "kinetic_energy_and_motion": "Ga 90%"}, {"frequency_cm-1": 143, "symmetry": "B2g", "allowed_in": "Raman", "gruneisen_parameter": 1.8, "slope_cm-1_per_GPa": 2.7, "kinetic_energy_and_motion": "Y 79%, Ga 21%"}, {"frequency_cm-1": 149, "symmetry": "B3g", "allowed_in": "Raman", "gruneisen_parameter": 2.2, "slope_cm-1_per_GPa": 3.5, "kinetic_energy_and_motion": "Ga 48%, Y 39%"}, {"frequency_cm-1": 153, "symmetry": "Ag", "allowed_in": "Raman", "gruneisen_parameter": 1.7, "slope_cm-1_per_GPa": 2.6, "kinetic_energy_and_motion": "Y 58%, Ga 42%"}, {"frequency_cm-1": 160, "symmetry": "B1u", "allowed_in": "infrared", "gruneisen_parameter": 1.8, "slope_cm-1_per_GPa": 2.9, "kinetic_energy_and_motion": "Ga 55%, Y 35%"}, {"frequency_cm-1": 161, "symmetry": "B3g", "allowed_in": "Raman", "gruneisen_parameter": 2.1, "slope_cm-1_per_GPa": 3.6, "kinetic_energy_and_motion": "Ga 94%"}, {"frequency_cm-1": 172, "symmetry": "B3u", "allowed_in": "infrared", "gruneisen_parameter": 1.8, "slope_cm-1_per_GPa": 3.2, "kinetic_energy_and_motion": "Y 65%, Ga 34%"}, {"frequency_cm-1": 174, "symmetry": "B2u", "allowed_in": "infrared", "gruneisen_parameter": 1.75, "slope_cm-1_per_GPa": 3.1, "kinetic_energy_and_motion": "Ga 91%"}, {"frequency_cm-1": 185, "symmetry": "B1u", "allowed_in": "infrared", "gruneisen_parameter": 1.83, "slope_cm-1_per_GPa": 3.5, "kinetic_energy_and_motion": "Ga 93%"}, {"frequency_cm-1": 188, "symmetry": "B2u", "allowed_in": "infrared", "gruneisen_parameter": 1.63, "slope_cm-1_per_GPa": 3.2, "kinetic_energy_and_motion": "Ga 84%, Y 16%"}, {"frequency_cm-1": 195, "symmetry": "Ag", "allowed_in": "Raman", "gruneisen_parameter": 1.92, "slope_cm-1_per_GPa": 3.9, "kinetic_energy_and_motion": "Ga 99%"}, {"frequency_cm-1": 198, "symmetry": "B1u", "allowed_in": "infrared", "gruneisen_parameter": 1.03, "slope_cm-1_per_GPa": 2.1, "kinetic_energy_and_motion": "Ga 79%, Y 19%"}, {"frequency_cm-1": 201, "symmetry": "Au", "allowed_in": "neither Raman nor infrared", "gruneisen_parameter": 1.72, "slope_cm-1_per_GPa": 3.6, "kinetic_energy_and_motion": "Ga 100%"}, {"frequency_cm-1": 207, "symmetry": "B2u", "allowed_in": "infrared", "gruneisen_parameter": 1.42, "slope_cm-1_per_GPa": 3.0, "kinetic_energy_and_motion": "Ga 89%"}, {"frequency_cm-1": 211, "symmetry": "B2g", "allowed_in": "Raman", "gruneisen_parameter": 1.94, "slope_cm-1_per_GPa": 4.2, "kinetic_energy_and_motion": "Ga 87%"}, {"frequency_cm-1": 211, "symmetry": "B1g", "allowed_in": "Raman", "gruneisen_parameter": 1.71, "slope_cm-1_per_GPa": 3.7, "kinetic_energy_and_motion": "Ga 89%"}, {"frequency_cm-1": 216, "symmetry": "B3u", "allowed_in": "infrared", "gruneisen_parameter": 1.62, "slope_cm-1_per_GPa": 3.6, "kinetic_energy_and_motion": "Ga 83%"}, {"frequency_cm-1": 218, "symmetry": "B3g", "allowed_in": "Raman", "gruneisen_parameter": 1.57, "slope_cm-1_per_GPa": 3.5, "kinetic_energy_and_motion": "Ga 80%, Pt 15%"}, {"frequency_cm-1": 242, "symmetry": "B1u", "allowed_in": "infrared", "gruneisen_parameter": 1.77, "slope_cm-1_per_GPa": 4.4, "kinetic_energy_and_motion": "Ga 88%"}, {"frequency_cm-1": 242, "symmetry": "Ag", "allowed_in": "Raman", "gruneisen_parameter": 1.71, "slope_cm-1_per_GPa": 4.3, "kinetic_energy_and_motion": "Ga 93%"}], "bulk_modulus_GPa": 97, "percent_change_of_axes_for_1_percent_of_volume": {"a": 0.31, "b": 0.44, "c": 0.25}}, "ground_state": {"method": "r²SCAN", "program": "dft", "energy_above_hull_meV_per_atom": 11, "magnetic_order": "none"}, "notes_on_the_results": {"notes": ["If it's really a metal, free electrons largely hide the infrared lines.", "Its harmonic spectrum, by frozen waves, has a mode of 38i cm⁻¹ at q = (1/2, 1/2, 0), so the crystal may distort at 0 K, and all of this is for the undistorted structure."]}, "run_times": {"this_property": ["r²SCAN relaxation in a fixed cell, 6 runs (14 atoms, 375 k-points): from 28 s (2 steps) to 42 s (4 steps) on 16 vCPUs (Intel Xeon), summing to 3.5 min.", "r²SCAN DFPT Γ-point phonons with their ground state, 3 runs (14 atoms, 375 k-points): 46 min to 2.3 h each on 16 vCPUs (Intel Xeon), summing to 3.9 h.", "Together these used 64 vCPU-hours."]}}